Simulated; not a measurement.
{"formula": "Ir5Zn2GaB2", "space_group": "P4/mbm", "property": "electric field gradients and quadrupole couplings", "method": {"name": "r²SCAN", "program": "dft", "known_error": "These runs use's own PAW data, which differ from the ground state's."}, "notes": ["The gradients are for atoms at rest. Vzz is the tensor's principal value of largest size. A coupling is the size of eQVzz/h, for the isotope's tabulated quadrupole moment Q (Stone, IAEA, INDC(NDS)-0833, 2021). A site's number counts its element's sites in the structure's order.", "Spin–orbit coupling is left out, which can move the gradients at and beside Ir. In our tests it moved some heavy elements' by next to nothing, and Bi's in Bi₂Se₃ by over half."], "caution": "Some of these results are doubtful; see the notes after them.", "values": {"sites": {"Ir1": {"Vzz_1e21_V_per_m2": 11.2, "asymmetry": 0.3, "Vzz_axis": "at right angles to c", "isotope": "191Ir", "quadrupole_coupling_size_MHz": 222, "highest_NQR_line_MHz": 113}, "Ir2": {"Vzz_1e21_V_per_m2": 8.56, "asymmetry": 0.74, "Vzz_axis": "at right angles to c", "isotope": "191Ir", "quadrupole_coupling_size_MHz": 169, "highest_NQR_line_MHz": 91.9}, "Zn": {"Vzz_1e21_V_per_m2": -2.05, "asymmetry": 0.65, "isotope": "67Zn", "quadrupole_coupling_size_MHz": 6.06, "highest_NQR_line_MHz": 1.7}, "Ga": {"Vzz_1e21_V_per_m2": 4.14, "asymmetry": 0.0, "isotope": "69Ga", "quadrupole_coupling_size_MHz": 17.1, "highest_NQR_line_MHz": 8.57}, "B": {"Vzz_1e21_V_per_m2": 0.39, "asymmetry": 0.08, "isotope": "11B", "quadrupole_coupling_size_MHz": 0.38, "highest_NQR_line_MHz": 0.19}}}, "structure": {"cell": {"a": 9.364, "c": 2.888}, "sites": [["Ir", "2c", 0, 0.5, 0.5], ["Ir", "8j", 0.0772, 0.2115, 0.5], ["Zn", "4g", 0.1757, 0.6757, 0], ["Ga", "2a", 0, 0, 0], ["B", "4g", 0.3731, 0.8731, 0]], "relaxed_in": "r²SCAN", "starting_structure": "a calculated one from the Alexandria database"}, "ground_state": {"method": "r²SCAN", "program": "dft", "energy_above_hull_meV_per_atom": 22, "magnetic_order": "none"}, "notes_on_the_results": {"notes": ["By Löwdin's projections in the DFT code, Ir1's d orbitals hold 8.03 electrons, and dxy + dx²−y² − (dxz + dyz)/2 − dz² is −0.40, with z along the axis of Vzz; Ir2's d orbitals hold 8.11 electrons, and dxy + dx²−y² − (dxz + dyz)/2 − dz² is −0.30, with z along the axis of Vzz. These counts move charge from anions to cations, so they compare only between sites with like neighbours, and to about 0.03 electron. A positive imbalance makes Vzz more positive, but uneven p orbitals, which aren't counted, often outweigh it.", "The gradient at Ir1 and Ir2 is less sure than the known error says.", "At Zn, Ga and B, a coarser mesh of k-points may change the gradient by up to a quarter, or by 0.04 × 10²¹ V/m² where it is small."]}, "run_times": {"this_property": ["r²SCAN single point with electric field gradients (20 atoms, 750 k-points): 2.0 min on 4 vCPUs (Intel Xeon).", "r²SCAN single point with electric field gradients on a coarser k-mesh as a check (20 atoms, 352 k-points): 39 s on 4 vCPUs (Intel Xeon).", "r²SCAN single point (20 atoms, 352 k-points): 32 s on 16 vCPUs (Intel Xeon).", "Together these used 19 vCPU-minutes."]}}